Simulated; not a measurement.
{"formula": "TiMnIr6", "space_group": "P4/mmm", "property": "Bader charges", "method": {"name": "r²SCAN, with Bader's analysis of the density", "program": "our DFT code", "known_error": "In our tests on over 100 crystals, our DFT code's and VASP's mean charges of an element differed by 0.01 e in the median, and by about 0.3 e at most, in perchlorates, where our DFT code's match a calculation with all the electrons."}, "notes": ["A Bader charge is not an oxidation state: in a salt it's usually smaller, and in an alloy it also counts how the atoms share the space.", "Our own script averages the atoms' charges, and gives any maximum of the density on a bond between two like atoms of a non-metal or metalloid to those atoms.", "Electrons between the atoms, as in an electride, count as an atom's unless the density has a maximum there.", "The values leave out spin–orbit coupling.", "The remaining notes are on the crystal's structure and ground state.", "r²SCAN can give a metal moments that are too large, or that the real one lacks, and can choose the wrong order."], "structure": {"cell": {"a": 5.43, "c": 3.832}, "sites": [["Ti", "1a", 0, 0, 0], ["Mn", "1c", 0.5, 0.5, 0], ["Ir", "2f", 0, 0.5, 0], ["Ir", "4k", 0.2526, 0.2526, 0.5]], "relaxed_in": "r²SCAN", "starting_structure": "a calculated one from the Alexandria database"}, "values": {"mean_charges_e": {"Ti": 1.64, "Mn": 1.03, "Ir": -0.45}, "mean_basin_volumes_Å3": {"Ti": 8.3, "Mn": 9.0, "Ir": 16.0}}, "ground_state": {"method": "r²SCAN", "program": "our DFT code", "energy_above_hull_meV_per_atom": 20, "magnetic_order": "antiferromagnetic"}, "run_times": {"this_property": ["Our DFT code, r²SCAN single point with Bader charges (16 atoms, 400 k-points, spin-polarised): 35 s on 16 vCPUs (AMD EPYC)."]}}